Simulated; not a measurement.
{"formula": "Sr2RhO4", "space_group": "I4_1/acd", "property": "plasma frequency and Fermi velocity", "method": {"name": "r²SCAN", "program": "The DFT code and BoltzTraP2 26.3.1", "known_error": "In our tests on 28 metals, its plasma frequencies missed the measured ones by 13% in the median and were mostly too high, most of all in the magnets Fe and FeSn, at 1.7 and 2.6 times the measured."}, "notes": ["BoltzTraP2 interpolated the bands from 4860 irreducible k-points. The sums over the Fermi surface are at 300 K, without spin–orbit coupling. The plasma frequency is Drude's, unscreened. All electrons are taken to have one mean free path λ, which isn't calculated. Correlations that make electrons heavier are left out.", "These are the figures of the magnetic order that is given, and can change much with that order.", "The remaining notes are on the crystal's structure and ground state.", "Without a U, r²SCAN can turn an insulating oxide or halide with moments into a metal.", "r²SCAN can give a metal moments that are too large, or that the real one lacks, and can choose the wrong order."], "caution": "The crystal's structure or ground state is in some doubt; see the notes after the results.", "structure": {"origin_choice": 2, "cell": {"a": 5.447, "c": 25.846}, "sites": [["Sr", "16d", 0, 0.25, 0.0508], ["Rh", "8a", 0, 0.25, 0.375], ["O", "16d", 0, 0.25, 0.2953], ["O", "16f", 0.2001, 0.4501, 0.125]], "relaxed_in": "r²SCAN", "starting_structure": "a calculated one from the Materials Project"}, "values": {"plasma_frequency_eV": 2.0, "rms_fermi_velocity_1e5_m_per_s": 2.37, "resistivity_times_mean_free_path_1e-16_ohm_m2": 31.8, "lowest_plasma_frequency_eV": 0.21, "highest_plasma_frequency_eV": 2.44, "resistivity_times_mean_free_path_along_best_axis_1e-16_ohm_m2": 21.3, "resistivity_times_mean_free_path_along_worst_axis_1e-16_ohm_m2": null, "spin_polarisation_of_current_percent": -100}, "ground_state": {"method": "r²SCAN", "program": "dft", "energy_above_hull_meV_per_atom": 0, "magnetic_order": "ferromagnetic", "kind_of_order_is_decided_in_this_method": false}, "notes_on_the_results": {"notes": ["The plasma frequency is 2.44 eV in the ab plane and 0.21 along c, with a root mean square of 2.00.", "The resistivity times λ is 21.3 × 10⁻¹⁶ Ω m² in the ab plane and 2000 along c, with a harmonic mean of 31.8. A product of over 999 isn't given as a value, since it is only rough, and the k-mesh's noise can make it far too low.", "The mean plasma frequency is 0.01 eV for the majority spin and 2.00 eV for the minority spin, which add in squares. In these sums the two spins have 0.00 and 0.37 states per eV and atom. With one relaxation time, the current's spin polarisation is 100%, in favour of the minority spin.", "The remaining notes are on the crystal's structure and ground state.", "The crystal's relaxation began in space group C2/c with 28 atoms in the primitive cell, and ended within 0.03 Å of the higher symmetry of space group I4_1/acd.", "The magnetic order is undecided, since the lowest states are too close to rank with confidence.", "The ground state leaves out spin–orbit coupling, which is strong on Rh, and can change or remove the moments, and with them the order and any gap."]}, "run_times": {"this_property": ["r²SCAN single point with band energies, 28 runs (28 atoms, 324 k-points, spin-polarised): from 50 s (bands at 49 k-points) to 3.0 min (bands at 320 k-points) on 16 vCPUs (AMD EPYC), summing to 55 min.", "BoltzTraP2, band interpolation and Boltzmann transport, 5 runs (28 atoms, 18 bands): from 4 s (49 irreducible k-points) to 21 s (1,750 irreducible k-points) on 4 vCPUs, summing to 40 s.", "BoltzTraP2, band interpolation and Boltzmann transport (28 atoms, 18 bands, 4,860 irreducible k-points): 1.8 min on 32 vCPUs (AMD EPYC).", "Together these used 16 vCPU-hours."]}}